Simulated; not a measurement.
{"formula": "Cs5InCl6", "space_group": "C2/m", "property": "Bader charges", "method": {"name": "r²SCAN+rVV10, with Bader's analysis of the density", "program": "our DFT code", "known_error": "In our tests on over 100 crystals, our DFT code's and VASP's mean charges of an element differed by 0.01 e in the median, and by about 0.3 e at most, in perchlorates, where our DFT code's match a calculation with all the electrons."}, "notes": ["A Bader charge is not an oxidation state: in a salt it's usually smaller, and in an alloy it also counts how the atoms share the space.", "Our own script averages the atoms' charges, and gives any maximum of the density on a bond between two like atoms of a non-metal or metalloid to those atoms.", "The remaining notes are on the crystal's structure and ground state.", "The gap of a halide in r²SCAN+rVV10 is typically 25 to 35% too narrow, by our tests."], "values": {"mean_charges_e": {"Cs": 0.85, "In": 0.78, "Cl": -0.84}, "mean_basin_volumes_Å3": {"Cs": 39.5, "In": 34.1, "Cl": 38.4}}, "structure": {"cell": {"a": 8.357, "b": 14.467, "c": 8.351, "beta": 109.53}, "sites": [["Cs", "2a", 0, 0, 0], ["Cs", "4g", 0, 0.3301, 0], ["Cs", "4h", 0, 0.1656, 0.5], ["In", "2d", 0, 0.5, 0.5], ["Cl", "4i", 0.2641, 0, 0.7441], ["Cl", "8j", 0.2387, 0.341, 0.7403]], "relaxed_in": "r²SCAN+rVV10", "starting_structure": "a calculated one from the Alexandria database"}, "ground_state": {"method": "r²SCAN+rVV10", "program": "our DFT code", "energy_above_hull_meV_per_atom": 73, "magnetic_order": "none"}, "notes_on_the_results": {"notes": ["The basins leave out 3% of the cell, where the density is under 0.001 electrons per bohr³."]}, "run_times": {"this_property": ["Our DFT code, r²SCAN+rVV10 single point with Bader charges (12 atoms, 100 k-points): 12 s on 16 vCPUs (Intel Xeon)."]}}